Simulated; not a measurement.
{"step": "CF2O* → CFO* + F*", "face": "Rh(111)", "about": "Part of a network of reactions for the thermal atomic layer deposition of Rh on itself. The slab was cut from the crystal at rev-vdW-DF2's lattice (a = 3.811 Å), and is 6.6 Å thick, with its lowest 50% of atoms held. In rev-vdW-DF2's tests of this slab with Cl, CO and an adatom, a finer k-mesh than the energies' moved an energy of adsorption by up to 0.01 eV (0.6%), a wider cell (where the site was the same) by 0.04 eV (2.1%), and more held layers by 0.06 eV (3.0%), where the percentages are of those energies' mean size. The clean slab has no moment in rev-vdW-DF2, but r²SCAN+rVV10 has a magnetic state that is 3 meV an atom lower, which isn't used.", "method": "Plane-wave PAW DFT in our DFT code. rev-vdW-DF2 made the structures and vibrations, from starts that learned potentials proposed, and r²SCAN+rVV10, optB88-vdW and RPBE are single points on those structures. optB88-vdW is close kin to rev-vdW-DF2, so their agreement shows little, and RPBE has no dispersion, so it binds large fragments too weakly. A star marks what is adsorbed. Each fragment is alone in its cell on a clean face, where a film that grows is crowded and rough. Energies are electronic, with no zero-point energy unless they say so. The slab is Rh64, with its lowest 32 atoms held, in a cell of 1.01 nm² by 22.5 Å, with a dipole correction. Its k-mesh is 2×2 shifted for structures and 3×3 shifted for energies, which are extrapolated from a Gaussian smearing of 0.2 eV. Each energy had a search for lower electronic states. rev-vdW-DF2's also tested for a magnet, and the other methods have spin only where it found one. Wavenumbers are with the slab held still, so by the reduced mass the stretch of a bond to one of its atoms is too low, by up to about half where that atom is much the lighter. Reactants and products are each at their lowest found, and apart, from runs that aren't among those timed here. Free molecules and solids were relaxed in rev-vdW-DF2 too, in cells and meshes of their own, and each method has one cutoff for them and the slab. Atoms count as bonded within 1.22 times the sum of their covalent radii plus 0.1 Å, and hollows of different stacking aren't told apart.", "search": "The learned potential PET-MAD began 18 scans and 40 guesses with the bonds half made, and refined the lowest, which it also tried at 24 other places. Another learned potential climbed from 32 copies of the lowest tops. DFT tried 3 of the lowest paths, and a lower one may exist. Moves between sites and conformers are taken to be faster than the step. One calculator jumped between all these structures, which is the likely cause of any warning on its trajectory's energy.", "known_errors": ["Against 15 barriers of small molecules on Ru, Rh, Ir and NiAl, derived from measurements (three are those of functionals that match molecular beams, one of them RPBE), the mean absolute error was 0.41 eV (46% of the mean size) in rev-vdW-DF2, 0.50 (55%) in r²SCAN+rVV10, 0.35 (39%) in optB88-vdW and 0.16 (18%) in RPBE. On average rev-vdW-DF2 put the 7 from the gas 0.56 eV (77%) too low, the 5 splittings on the surface 0.29 eV (31%) too low and the 3 recombinations 0.28 eV (22%) too high. In rev-vdW-DF2, 29 differences between them of over 0.2 eV (0.87 on average) were 58% off, and 86% had the right sign. So rev-vdW-DF2 missed our pass mark (0.2 eV and 25%, with differences under 50% off and 85% right in sign). RPBE met it. Trends between faces are barely tested. No measured case had a halogen, a precursor or a large ligand, or was on Mo or a silicide.", "A random 162 steps were searched again on PET-MAD alone, about three times as hard and from another seed. In rev-vdW-DF2 its top was over 0.1 eV lower (about 14% of a typical barrier) in 24, and that much higher in 11. Only 10 of the lower ones were converged saddles that lead to the products, and those were at most 0.5 eV lower.", "As a test of the program alone, VASP made r²SCAN+rVV10 single points on the same structures for 1099 steps of smaller fragments without spin. Its barriers differed from our DFT code's by a mean 0.004 eV (0.6% of their mean size), and by at most 0.03."], "outcome": "In DFT a rough band between a minimum of the reactants and one of the products showed no saddle above both, so the top is the highest minimum on it.", "top_above_the_reactants_eV": {"rev-vdW-DF2": 0.12, "r²SCAN+rVV10": 0.13, "optB88-vdW": 0.1, "RPBE": 0.07, "range": "0.06 eV, 57% of their mean size (0.03 eV without RPBE)"}, "top_above_the_free_molecule_eV": {"rev-vdW-DF2": -0.45, "r²SCAN+rVV10": -0.75, "optB88-vdW": -0.51, "RPBE": 0.38, "range": "1.13 eV, 216% of their mean size (0.30 eV without RPBE)", "signs": "differ, but only by RPBE's"}, "reaction_energy_eV": {"rev-vdW-DF2": -0.5, "r²SCAN+rVV10": -0.6, "optB88-vdW": -0.55, "RPBE": -0.55, "range": "0.10 eV, 18% of their mean size (0.10 eV without RPBE)", "signs": "agree"}, "rates": {"about": "By transition-state theory, at kT/h over the highest in free energy of the top and the two sides, with no tunnelling, diffusion or count of equivalent paths. Where two fragments meet, a constant is per site, and is to be multiplied by both coverages. The adsorbate's atoms vibrate harmonically on a rigid slab, with imaginary modes and those under 50 cm⁻¹ raised to that, which understates the entropy of what is loosely bound.", "°C": [200, 300, 400], "forward": {"rev-vdW-DF2_zero_point_change_to_the_top_eV": -0.01, "rev-vdW-DF2_prefactor_over_the_top_at_300_°C_per_s": "3.7e+13", "log10_rate_constant_per_s": {"rev-vdW-DF2": [12.4, 12.6, 12.9], "r²SCAN+rVV10": [12.2, 12.5, 12.8], "optB88-vdW": [12.5, 12.8, 13.0], "RPBE": [12.9, 13.1, 13.1], "range": [0.7, 0.6, 0.3], "range_without_RPBE": [0.3, 0.3, 0.2]}}, "backward": {"rev-vdW-DF2_zero_point_change_to_the_top_eV": 0.02, "rev-vdW-DF2_prefactor_over_the_top_at_300_°C_per_s": "5.2e+12", "log10_rate_constant_per_s": {"rev-vdW-DF2": [5.8, 7.1, 7.9], "r²SCAN+rVV10": [4.6, 6.1, 7.1], "optB88-vdW": [5.5, 6.8, 7.7], "RPBE": [5.9, 7.1, 7.9], "range": [1.3, 1.0, 0.8], "range_without_RPBE": [1.2, 1.0, 0.8]}}, "from_the_gas": {"about": "Of an ideal gas that is trapped at every collision, and then either leaves or takes this step, on 15 sites a nm².", "collisions_per_site_and_s_at_10_Pa": [9900.0, 9000.0, 8300.0], "log10_chance_per_collision": {"rev-vdW-DF2": [-0.1, -0.2, -0.4], "r²SCAN+rVV10": [0.0, 0.0, 0.0], "optB88-vdW": [0.0, -0.1, -0.2], "RPBE": [-7.9, -7.1, -6.5], "range": [7.9, 7.1, 6.5], "range_without_RPBE": [0.1, 0.2, 0.4]}}}, "in_rev-vdW-DF2": {"apart": {"CF2O*": "O to 2 Rh; C to 1 Rh", "F*": "F to 3 Rh", "CFO*": "O to 1 Rh; C to 1 Rh"}, "along_the_path": {"before": {"eV_against_the_top_on_the_structures_mesh": 0.0, "parting_C2–F3_Å": 1.45, "bonded": "O to 1 Rh; C to 1 Rh"}, "top": {"eV_against_the_top_on_the_structures_mesh": 0.0, "parting_C2–F3_Å": 1.45, "bonded": "O to 1 Rh; C to 1 Rh"}, "after": {"eV_against_the_top_on_the_structures_mesh": -0.5, "parting_C2–F3_Å": 2.93, "bonded": "O to 1 Rh; C to 1 Rh; F to 1 Rh"}}, "at_the_top": {"bonds_to_the_slab_Å": {"O1–Rh(s)": [2.05], "C2–Rh(s)": [2.07]}, "own_bonds_Å": {"O1–C2": 1.31, "C2–F3": 1.45, "C2–F4": 1.37}, "bader_charge_e": -0.64, "bader_charges_e": {"O1": -1.01, "C2": 1.57, "F3": -0.59, "F4": -0.62}, "work_function_eV": {"clean": 5.43, "with_it": 5.94}, "d_band_centre_of_the_bonded_atoms_when_clean_eV": -1.77, "largest_move_of_a_slab_atom_Å": 0.1, "wavenumbers_cm-1": "2i 56 125 191 206 338 479 503 700 734 956 1133", "structure_Å": "O1 0.00 0.00 1.98; C2 1.23 0.46 1.99; F3 1.25 1.85 2.39; F4 2.01 -0.15 2.92; Rh(s) -0.67 0.29 0.06; Rh(s) 2.04 0.32 0.10"}}, "notes": ["In RPBE the reactant lies above the free molecule at this structure, so that method's rates here mean little.", "No barrier was sought between the gas and its adsorbed state."], "run_times": ["a search for a fragment's poses with the learned potential PET-MAD (68 atoms): 701 s on 16 vCPUs (Intel Xeon).", "a search for a step's saddles with the learned potential PET-MAD (68 atoms): 647 s on 16 vCPUs (AMD EPYC).", "rev-vdW-DF2 search for a saddle and its ends in our DFT code, with the learned potential PET-MAD choosing the steps (68 atoms): 1,779 s on 16 vCPUs (AMD EPYC).", "rev-vdW-DF2 relaxation of a slab in our DFT code (64 atoms): 27 s on 16 vCPUs (AMD EPYC).", "rev-vdW-DF2 single point on a slab in our DFT code, with a search for lower electronic states, 3 runs (64 to 68 atoms): 21 to 381 s each on 16 vCPUs (AMD EPYC).", "r²SCAN+rVV10 single point on a slab in our DFT code, with a search for lower electronic states, 2 runs (64 to 68 atoms): 103 to 154 s each on 16 vCPUs (AMD EPYC).", "optB88-vdW single point on a slab in our DFT code, with a search for lower electronic states, 2 runs (64 to 68 atoms): 43 to 51 s each on 16 vCPUs (AMD EPYC).", "RPBE single point on a slab in our DFT code, with a search for lower electronic states, 2 runs (64 to 68 atoms): 26 to 39 s each on 16 vCPUs (AMD EPYC).", "searches for saddles and their ends with a learned potential, and not DFT (68 atoms): 20 s on one shared H100.", "rev-vdW-DF2 force constants of an adsorbate by finite differences in our DFT code (68 atoms): 290 s on 16 vCPUs (AMD EPYC)."]}